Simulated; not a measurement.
{"series": "Al adatoms on Ta(110), under strain", "what_changes": "the biaxial strain", "about": "These values are gathered from the members' own records, and the series may have further members that aren't given here. A pair of members is compared in the methods that have both. The methods disagree on it if two put it in opposite orders, each by more than any stated margin, and it's otherwise too close to tell if one is within that margin. Signs are counted likewise. A percentage is null where the mean size is within the margin. Agreement between methods doesn't show that they're right.", "quantities": [{"quantity": "barrier for hopping, in the easiest direction, in eV", "methods_and_checks": [{"for": ["3% of biaxial compression", "1.5% of biaxial compression", "1.5% of biaxial tension", "3% of biaxial tension"], "about": "Plane-wave PAW in the DFT code. Sites and paths were searched on a learned potential that was corrected to each member's first method, and were converged in every semilocal one, while any hybrid's values are single points. A barrier for hopping is the highest saddle on the lowest route that was found from the adatom's lowest site to a copy of it, less that site's energy. On flat faces, mostly of metals, r²SCAN+rVV10's barriers have a median error of 26% against 87 measurements, which misses our mark of 20%. No strained, capped, alloyed or partly covered metal was among them."}, {"for": ["no strain"], "about": "Plane-wave PAW in the DFT code. Sites and paths were searched on a learned potential that was corrected to each member's first method, and were converged in every semilocal one, while any hybrid's values are single points. A barrier for hopping is the highest saddle on the lowest route that was found from the adatom's lowest site to a copy of it, less that site's energy. On flat faces, mostly of metals, r²SCAN+rVV10's barriers have a median error of 26% against 87 measurements, which misses our mark of 20%."}], "members": [{"member": "3% of biaxial compression", "r²SCAN+rVV10": 0.276, "PBEsol": 0.297, "RPBE": 0.277}, {"member": "1.5% of biaxial compression", "r²SCAN+rVV10": 0.31, "PBEsol": 0.334, "RPBE": 0.313}, {"member": "no strain", "r²SCAN+rVV10": 0.39, "PBEsol": 0.394, "RPBE": 0.375}, {"member": "1.5% of biaxial tension", "r²SCAN+rVV10": 0.472, "PBEsol": 0.455, "RPBE": 0.44}, {"member": "3% of biaxial tension", "r²SCAN+rVV10": 0.521, "PBEsol": 0.496, "RPBE": 0.488}], "agreement": {"margin": 0.02, "all methods": {"on_each_member's_sign": {"agree": 5, "disagree": 0}, "on_each_pair's_order": {"agree": 10, "disagree": 0}}, "PBEsol against r²SCAN+rVV10": {"on_each_member's_sign": {"agree": 5, "disagree": 0}, "on_each_pair's_order": {"agree": 10, "disagree": 0}, "mean_difference": 0.0014, "mean_absolute_difference_as_percent_of_the_mean_size": 4.6, "mean_absolute_difference_in_changes_between_members_as_percent_of_their_mean_size": 20.9}, "RPBE against r²SCAN+rVV10": {"on_each_member's_sign": {"agree": 5, "disagree": 0}, "on_each_pair's_order": {"agree": 10, "disagree": 0}, "mean_difference": -0.0152, "mean_absolute_difference_as_percent_of_the_mean_size": 4.3, "mean_absolute_difference_in_changes_between_members_as_percent_of_their_mean_size": 16.1}}}, {"quantity": "adsorption energy, in eV", "methods_and_checks": ["Plane-wave PAW in the DFT code. Sites and paths were searched on a learned potential that was corrected to each member's first method, and were converged in every semilocal one, while any hybrid's values are single points. An adsorption energy is from the clean slab and the free atom, and is negative where the atom binds. Against 26 measured adsorption energies of metal atoms, nearly all on metals, r²SCAN+rVV10's median error is 26% (0.53 eV; always guessing the measured median gives 15%), and it binds too strongly in 21. That misses our mark of 10%."], "members": [{"member": "3% of biaxial compression", "r²SCAN+rVV10": -3.986, "PBEsol": -3.903, "RPBE": -3.328}, {"member": "1.5% of biaxial compression", "r²SCAN+rVV10": -4.015, "PBEsol": -3.918, "RPBE": -3.333}, {"member": "no strain", "r²SCAN+rVV10": -4.035, "PBEsol": -3.963, "RPBE": -3.356}, {"member": "1.5% of biaxial tension", "r²SCAN+rVV10": -4.05, "PBEsol": -4.003, "RPBE": -3.371}, {"member": "3% of biaxial tension", "r²SCAN+rVV10": -4.07, "PBEsol": -4.005, "RPBE": -3.383}], "agreement": {"margin": 0.02, "all methods": {"on_each_member's_sign": {"agree": 5, "disagree": 0}, "on_each_pair's_order": {"agree": 6, "disagree": 0, "too_close_to_tell": 4}}, "PBEsol against r²SCAN+rVV10": {"on_each_member's_sign": {"agree": 5, "disagree": 0}, "on_each_pair's_order": {"agree": 6, "disagree": 0, "too_close_to_tell": 4}, "mean_difference": 0.0728, "mean_absolute_difference_as_percent_of_the_mean_size": 1.8, "mean_absolute_difference_in_changes_between_members_as_percent_of_their_mean_size": 58.1}, "RPBE against r²SCAN+rVV10": {"on_each_member's_sign": {"agree": 5, "disagree": 0}, "on_each_pair's_order": {"agree": 6, "disagree": 0, "too_close_to_tell": 4}, "mean_difference": 0.677, "mean_absolute_difference_as_percent_of_the_mean_size": 16.8, "mean_absolute_difference_in_changes_between_members_as_percent_of_their_mean_size": 30.0}}}]}